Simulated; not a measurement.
{"formula": "ZrH2Te", "space_group": "R3m", "property": "elastic stiffness", "method": {"name": "r²SCAN, from the stresses under strains of about 1% with the atoms relaxed, at 0 K", "program": "dft", "known_error": "In our tests of r²SCAN on semiconductors and insulators without moments, the bulk modulus was typically 6% from the measured one (167 crystals), and the shear modulus 4%, mostly too high (57)."}, "notes": ["The constants are the independent ones, in Voigt's notation, with x along a and y in the plane of a and b.", "The first three moduli are a polycrystal's, as Hill's means of Reuss's and Voigt's bounds, and they give the sound speeds and the Debye temperature. The hydrostatic bulk modulus is a single crystal's, in the limit of zero pressure. The minimum conductivity is Cahill's estimate of what vibrations alone would carry in the same solid fully disordered, at high temperature, and isn't the crystal's.", "An elastically stable crystal can still have unstable vibrations.", "The values leave out spin–orbit coupling."], "caution": "The crystal's structure or ground state is in some doubt; see the notes after the results.", "values": {"bulk_modulus_GPa": 89.2, "shear_modulus_GPa": 59.0, "young_modulus_GPa": 145, "poisson_ratio": 0.23, "elastically_stable": true, "elastic_constants_GPa": {"C11": 199, "C12": 51.2, "C13": 32.0, "C33": 178, "C44": 41.3, "C14": 6.3}, "density_g_per_cm3": 6.44, "hydrostatic_bulk_modulus_GPa": 88.8, "bulk_modulus_bounds_GPa": [88.8, 89.5], "shear_modulus_bounds_GPa": [56.1, 62.0], "universal_anisotropy_index": 0.53, "bulk_over_shear_modulus": 1.51, "young_moduli_along_x_y_z_GPa": [181, 181, 169], "linear_compressibilities_along_x_y_z_per_TPa": [3.44, 3.44, 4.39], "longitudinal_sound_speed_km_per_s": 5.11, "transverse_sound_speed_km_per_s": 3.03, "mean_sound_speed_km_per_s": 3.35, "debye_temperature_K": 412, "minimum_lattice_thermal_conductivity_W_per_m_K": 1.1}, "structure": {"cell": {"a": 3.611, "c": 15.132}, "sites": [["Zr", "3a", 0, 0, 0], ["H", "3a", 0, 0, 0.318], ["H", "3a", 0, 0, 0.62], ["Te", "3a", 0, 0, 0.7996]], "relaxed_in": "r²SCAN", "starting_structure": "a calculated one from the Alexandria database"}, "ground_state": {"method": "r²SCAN", "program": "dft", "energy_above_hull_meV_per_atom": 0, "magnetic_order": "none"}, "notes_on_the_results": {"notes": ["The remaining notes are on the crystal's structure and ground state.", "In r²SCAN, a gap as narrow as this crystal's is often half the real one, or less."]}, "run_times": {"this_property": ["r²SCAN relaxation in a fixed cell for the elastic constants, 4 runs (4 atoms, 1,323 k-points): from 14 s (3 steps) to 24 s (4 steps) on 16 vCPUs (Intel Xeon), summing to 72 s.", "r²SCAN relaxation in a fixed cell for the elastic constants (4 atoms, 1,323 k-points, 4 steps): 24 s on 4 vCPUs (Intel Xeon).", "Together these used 21 vCPU-minutes."]}}